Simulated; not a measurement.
{"formula": "HoNi4B", "space_group": "P6/mmm", "property": "phonon-limited electrical resistivity", "method": {"name": "Harmonic phonons and their coupling to the electrons by linear response in r²SCAN, without spin–orbit coupling, and then the Boltzmann equation, whose result our own script scales to the converged plasma energy", "program": "our DFT code", "known_error": "In our tests it gave 0.35 to 1.6 times the measured resistivities of 37 compounds, and typically 0.85 times, but no crystal in those tests has 4f moments."}, "notes": ["The mesh of phonons stands for a supercell 14 Å wide. The electrons' smearing of 0.4 eV, with which the phonons were calculated, can hide a weak charge-density wave. For the sums over the Fermi surface, the phonons and their coupling were interpolated onto a much denser mesh.", "The resistivity that is given without an axis is the inverse of the conductivity's mean over directions, the mean free path is a mean too, and the plasma energy a root mean square.", "The 4f moments of Ho, which would scatter the carriers too, are left out.", "In our tests on 20 superconductors, λ in r²SCAN was typically 1.5 times the value inferred from experiment.", "The remaining notes are on the crystal's structure and ground state.", "Ho is calculated as trivalent, with its 4f electrons held in the core, so their moment and levels are left out. Its PAW file is pslibrary's, regenerated with an added f projector that was set by agreement with VASP."], "caution": "Some of these results are doubtful; see the notes after them.", "values": {"resistivity_300K_microohm_cm": 18, "resistivity_by_axis_300K_microohm_cm": {"a": 29, "c": 10}, "resistivity_rise_300K_percent_per_K": 0.38, "resistivity_77K_microohm_cm": 2.7, "resistivity_of_8nm_wire_along_best_of_three_axes_300K_microohm_cm": 16, "current_weighted_mean_free_path_300K_nm": 9.3, "drude_lifetime_300K_fs": 20, "electronic_thermal_conductivity_by_wiedemann_franz_300K_W_per_m_K": 40, "plasma_energy_eV": 3.7, "plasma_energy_by_axis_eV": {"a": 2.9, "c": 4.9}, "root_mean_square_fermi_speed_1e6_m_per_s": 0.42, "states_of_both_spins_at_fermi_level_per_eV_per_atom": 0.36, "electron_phonon_coupling_lambda": 0.23, "transport_electron_phonon_coupling": 0.23, "phonon_energy_below_which_half_of_the_transport_coupling_lies_meV": 16, "phonon_energy_below_which_half_of_the_resistivity_at_77K_lies_meV": 14}, "structure": {"cell": {"a": 4.916, "c": 6.88}, "sites": [["Ho", "1a", 0, 0, 0], ["Ho", "1b", 0, 0, 0.5], ["Ni", "2c", "1/3", "2/3", 0], ["Ni", "6i", 0.5, 0, 0.2913], ["B", "2d", "1/3", "2/3", 0.5]], "relaxed_in": "r²SCAN", "starting_structure": "a measured one from the Crystallography Open Database"}, "ground_state": {"method": "r²SCAN", "program": "our DFT code", "energy_above_hull_meV_per_atom": 0, "magnetic_order_without_4f_moments": "none"}, "notes_on_the_results": {"notes": ["In μΩ cm, the resistivity is 1207 times the transport coupling, λ_tr, over the square of the plasma energy in eV, times 0.93 for how fully 300 K excites the phonons, and times 0.97 for the rest: the current favours the states that scatter least, and the bands change within kT of the Fermi level. The rise with temperature and the value at 77 K are by Ziman's formula, which at 77 K lay 10 to 80% above the full Boltzmann equation in our tests.", "The wire is a square one along c, the best of three directions at right angles, whose walls scatter every electron diffusely. Wires in other directions may differ: in our two tests on cubic metals, they gave up to 7% more in NiAl, and about twice as much in ReO₃.", "The mean free path isn't scaled to the converged plasma energy, and its convergence with the mesh for the Fermi surface wasn't checked. With an eighth of the points on the mesh for the Fermi surface, the resistivity comes out 1% lower, and the wire's differs by 2%. The full mesh's density of states is within 3% of the converged one. The phonons' own mesh wasn't refined. At q = (0.5, 0, 0) and q = (0.5, 0, 0.5) in the reciprocal axes of the cell that is given, where a distortion would double the primitive cell, the phonons are merely interpolated, so an instability there could be missed."]}, "run_times": {"this_property": ["Our DFT code, r²SCAN single point, 2 runs (12 atoms): 9 s (100 k-points) and 21 s (700 k-points) on 4 vCPUs (AMD EPYC).", "Our DFT code, r²SCAN relaxation (12 atoms, 384 k-points, 4 steps): 10 s on 16 vCPUs (AMD EPYC).", "Our DFT code, r²SCAN DFPT electron–phonon coupling with its ground state, Boltzmann resistivity and Eliashberg equations (12 atoms, 144 k-points, 18-point q-mesh, 3,888-point fine k- and q-mesh): 11 min on 60 vCPUs (Intel Xeon).", "Together these used 11 vCPU-hours."]}}